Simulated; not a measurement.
{"material": "amorphous In₁₈Sb₆Se₇₆", "nominal_atomic_percent": {"In": 18.0, "Sb": 6.0, "Se": 76.0}, "how_its_cells_were_made": "A learned potential (a NEP) cooled 6 melts of about 100 atoms (starting temperature 1200 K) at 0.7 to 6.3 K/ps, under 0.3 GPa, and another, PET-MAD, annealed them. VASP, in r²SCAN+rVV10 without spin, then relaxed each glass's atoms and volume at 0 K. The melts were cooled under a load, which was chosen to bring six trial glasses near their measured densities. So fast a quench leaves more disorder than a real glass has, and the composition may really crystallise or unmix.", "cell": "Number 4 of 6. One cell's values scatter about the glass's.", "atoms_in_the_cell": {"In": 18, "Sb": 6, "Se": 76}, "structure": {"method": "A learned potential's quench, last relaxed in r²SCAN+rVV10 by our DFT code.", "cubic_cell_side_angstrom": 14.327, "positions_angstrom": {"In": [[0.39, 2.54, 4.73], [14.07, 6.41, 4.47], [13.32, 10.44, 4.16], [3.08, 0.11, 12.93], [13.36, 2.23, 11.37], [11.77, 7.99, 14.29], [5.09, 1.07, 1.46], [12.89, 5.99, 10.97], [9.92, 12.49, 10.79], [1.3, 13.08, 4.54], [10.03, 11.63, 2.99], [9.22, 8.85, 9.85], [8.55, 0.84, 2.93], [12.2, 14.23, 3.79], [7.12, 1.05, 13.05], [14.19, 13.12, 11.59], [2.46, 9.08, 4.99], [7.24, 4.92, 3.37]], "Sb": [[10.85, 13.69, 0.09], [12.73, 4.69, 7.51], [11.3, 3.79, 3.74], [10.29, 10.93, 7.18], [6.69, 11.47, 8.89], [7.61, 8.3, 1.93]], "Se": [[9.73, 13.56, 4.75], [1.22, 7.26, 8.75], [5.48, 13.52, 13.91], [13.31, 12.61, 5.73], [6.09, 11.03, 5.46], [9.54, 0.47, 12.23], [0.97, 7.86, 1.21], [1.9, 1.61, 6.71], [8.75, 12.97, 8.35], [12.36, 12.24, 1.88], [8.02, 7.29, 4.2], [3.93, 10.84, 6.44], [3.66, 12.15, 10.74], [0.7, 3.55, 13.64], [11.32, 11.4, 12.86], [3.03, 6.4, 13.82], [8.45, 9.14, 7.36], [4.72, 5.49, 9.41], [6.84, 5.98, 0.81], [1.68, 5.14, 12.22], [6.03, 0.08, 3.83], [2.13, 7.08, 3.08], [3.9, 4.32, 1.83], [5.17, 8.77, 2.63], [5.74, 10.21, 13.5], [12.15, 2.08, 5.52], [10.43, 6.07, 1.16], [6.91, 1.46, 7.63], [8.63, 3.1, 4.57], [1.48, 0.82, 10.96], [13.98, 4.32, 2.85], [13.15, 8.25, 2.24], [12.62, 7.06, 8.59], [10.79, 9.53, 4.23], [1.1, 9.32, 9.76], [1.55, 10.9, 3.17], [5.4, 13.52, 9.89], [5.61, 2.68, 11.7], [8.56, 12.72, 1.13], [3.12, 14.04, 6.09], [3.98, 2.57, 13.43], [9.93, 9.82, 13.91], [1.79, 12.66, 9.29], [13.14, 0.44, 13.4], [12.93, 4.43, 0.02], [11.48, 5.9, 5.37], [3.96, 6.96, 6.06], [5.5, 8.23, 12.03], [1.08, 11.28, 12.92], [3.94, 3.73, 8.1], [4.14, 9.96, 0.8], [8.95, 6.45, 10.64], [2.88, 2.24, 2.22], [0.17, 4.14, 9.94], [8.8, 5.52, 13.88], [9.08, 5.61, 8.39], [9.89, 3.47, 8.82], [0.37, 0.57, 2.93], [14.29, 8.67, 5.89], [1.82, 12.8, 0.22], [12.24, 1.19, 9.22], [5.74, 3.25, 6.65], [5.9, 12.08, 3.36], [7.33, 2.38, 1.05], [11.56, 4.14, 12.37], [7.95, 2.29, 9.54], [1.24, 10.82, 7.9], [0.77, 4.84, 6.42], [11.43, 10.16, 9.44], [3.77, 7.47, 8.37], [7.84, 10.73, 11.17], [12.31, 13.21, 9.65], [10.93, 1.47, 1.73], [3.21, 8.04, 12.13], [13.45, 8.06, 12.4], [4.69, 4.9, 3.97]]}}, "density": {"method": "The volume that VASP's r²SCAN+rVV10 gave after the learned potential's quench.", "known_error": "It was about 4% under the measured density in 32 chalcogenide glasses and films.", "g_per_cm3": 4.97}, "thermal_conductivity": {"method": "Calculated by the harmonic theory of Allen and Feldman, in r²SCAN+rVV10 without spin, by our plane-wave PAW DFT code. That relaxed the cell's atoms again at its volume, to 0.003 eV/Å, and found its force constants by perturbation theory, at 300 eV and Γ. They were interpolated to 4×4×4 wavevectors. The long-ranged forces of the Born charges are left out in this cell, where the filled and empty levels at that k-point, which may be a defect's, lie within 0.5 eV, and the levels there are smeared by 0.05 eV. A mode's diffusivity sums its couplings to the others by the heat flux, and we gave that sum's delta function a Gaussian's standard deviation of 0.37 meV, which is four spacings of the lower half of the modes. The modes have Bose–Einstein statistics, and the structure is frozen at every temperature. Anharmonicity, the long free paths of sound waves, any electrons' heat and a film's interfaces are left out.", "known_error": "It usually reads low, and it failed its check on changes. For about 35 chalcogenide glasses and films at room temperature, it gave a median of about 0.75 of the measured value, and 0.6 to 1.15 for eight in ten. Most bulk selenides read about 0.7, as did Ge₂Sb₂Te₅, the best-measured film, while one laboratory's films and two Te-rich glasses mostly read high. It followed the changes among bulk Ge–Ga–Se glasses, but among like tellurides it did worse than assuming none. Other temperatures are unchecked, and many such glasses soften or crystallise below 600 K.", "at_300_k_w_per_m_k": 0.152, "along_x_y_and_z_at_300_k_w_per_m_k": [0.148, 0.167, 0.141], "by_temperature_w_per_m_k": {"100 K": 0.139, "150 K": 0.146, "200 K": 0.15, "250 K": 0.151, "300 K": 0.152, "400 K": 0.153, "500 K": 0.153, "600 K": 0.154}}, "notes_on_the_results": {"remarks": ["4 of the 6 melts showed Bragg peaks at first, and ended amorphous only when cooled again, faster."]}, "run_times": ["r²SCAN+rVV10 relaxation, perturbation theory and Allen–Feldman sums in our DFT code (100 atoms): 972 s on 16 vCPUs (AMD EPYC)."]}